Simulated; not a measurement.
{"formula": "PbB4O7", "space_group": "Pmn2_1", "property": "point defect", "of": {"defect": "N on O's site", "site": ["O", "4b", 0.2194, 0.872, 0.3197]}, "method": {"name": "HSE06 supercell at one k-point, with the atoms held where r²SCAN left them after a search in PBEsol, and corrected for its size", "program": "VASP 6.6.1, with our DFT code for the band gap and the permittivities, and pydefect 0.10.1 for the correction"}, "notes": ["Only the nearest neighbours are listed, so longer bonds may be left out.", "In such a compound of Pb, HSE06's gap may be too wide as well as too narrow, and the levels' depths err with it.", "The remaining notes are on the crystal's structure and ground state.", "The gap in r²SCAN is typically 20 to 30% too narrow, by our tests.", "With spin–orbit coupling a gap in r²SCAN is usually too narrow, so it needn't be nearer the real one than the gap without."], "caution": "Some of these results are doubtful; see the notes after them.", "values": {"host_band_gap_eV": 5.63, "stable_charges": null, "transition_levels": [{"charges": "+2/0", "above_valence_band_eV": null, "below_conduction_band_eV": null}, {"charges": "0/-1", "above_valence_band_eV": 1.52, "below_conduction_band_eV": 4.1}]}, "structure": {"cell": {"a": 10.858, "b": 4.46, "c": 4.249}, "sites": [["Pb", "2a", 0, 0.1962, 0], ["B", "4b", 0.1221, 0.6741, 0.4926], ["B", "4b", 0.2485, 0.8233, 0.9653], ["O", "2a", 0, 0.7641, 0.3852], ["O", "4b", 0.1367, 0.7304, 0.8245], ["O", "4b", 0.1446, 0.3609, 0.419], ["O", "4b", 0.2194, 0.872, 0.3197]], "relaxed_in": "r²SCAN", "starting_structure": "a measured one from the Crystallography Open Database"}, "ground_state": {"method": "r²SCAN", "program": "our DFT code", "energy_above_hull_meV_per_atom": 0, "magnetic_order": "none"}, "notes_on_the_results": {"notes": ["Charges from +3 to −1 were calculated, in a supercell of 120 atoms whose images lie 9.6 Å apart. There, at one mean-value k-point, away from Γ, VASP relaxed 17 defect structures with PBEsol, and then, with r²SCAN, the best at each charge that the defect held. A relaxation stops, often at its first step in the second functional, once it is predicted to gain under 4 meV more in the first or 8 meV in the second, and that gain is counted. One that runs out of steps may have up to 50 meV left. The size correction (after Kumagai and Oba) uses a static permittivity of 12 to 22 by axis. Of three sites it is on the one that is lowest at a charge of −1, by 0.95 and 0.99 eV in PBEsol. Its other charges were started only there, and on another site its levels may differ. Of the four sites that O has, only three were calculated.", "VASP then ran HSE06 on five of the defect's structures and on the perfect cell, with the atoms held. Those are the states that were stable in r²SCAN or might become so, and the hybrid hasn't tested any other charge. The valence-band top is the perfect cell's highest level, moved by r²SCAN's step from its k-point to the true top, and the gap of 5.6 eV is HSE06's by our DFT code. These values leave out spin–orbit coupling, which narrows the ground state's gap by 0.58 eV.", "The study in r²SCAN has these doubts. The closed shell at a charge of +1 came out unstable beside a stable open one, from whose structure it wasn't started. So a lower form or spin of it may have been missed, and its energy and levels aren't settled. The hybrid ran only on its structures, so a level beside a charge of +1 isn't settled here either.", "As the Fermi level rises through the gap, the defect's charge seems to go from +2 to 0, then −1. (+2/0) isn't settled, and came out 0.18 eV above the valence-band top and 5.45 eV below the conduction-band bottom. It takes more than one electron at once (negative U), and there the charge +1 lies 0.71 eV higher. (0/−1) lies 1.52 eV above the valence-band top and 4.10 eV below the conduction-band bottom.", "Counting from the valence-band top, the study from r²SCAN's energies, in the same gap, has (+2/0) at 0.16 eV; (0/−1) at 1.62 eV. Not all of that study's levels are settled.", "At a charge of −1, it has 3 B at 1.50 Å, where O had 3 B at 1.53 to 1.56 Å. At a charge of 0, with one unpaired electron and 72% of the atoms' spin on one N, it has 3 B at 1.56 Å, where O had 3 B at 1.53 to 1.56 Å. At a charge of +2, with one unpaired electron and 63% of the atoms' spin on one N, it has 1 O at 1.40 Å and 2 B at 1.51 to 1.59 Å, where O had 3 B at 1.53 to 1.56 Å (of which 1 B is now 2.48 Å away), and lies 0.6 Å off the site.", "At a charge of +3, HSE06 leaves a force of 2.0 eV/Å, net of any in the perfect cell, on an atom of a localised state that misses being stable by 0.45 eV, so that state might gain up to some tenths of an eV by relaxing.", "That near the valence-band top, and at so high a charge, (+2/0) may not lie in the gap at all, given the error of the correction for the cell's size."], "on_the_method": {"known_error": "Only two deep acceptors' levels were checked, which were 0.06 and 0.13 eV deeper than measured."}}, "run_times": {"this_property": ["Our DFT code, r²SCAN single point (24 atoms, 60 k-points): 11 s on 4 vCPUs (AMD EPYC).", "Our DFT code, HSE06 single point with band energies (24 atoms, 36 k-points, bands at 3 k-points): 42 s on 16 vCPUs (AMD EPYC).", "Our DFT code, r²SCAN single point with band energies (24 atoms, 147 k-points, bands at 4 k-points): 23 s on 4 vCPUs (Intel Xeon).", "Our DFT code, r²SCAN DFPT Γ-point phonons, permittivity and Born charges with their ground state (24 atoms, 60 k-points, further k-points of its own for the field's response): 50 s on 16 vCPUs (AMD EPYC).", "pydefect, finite-size charge corrections, 22 runs: 1 to 3 s each on 4 vCPUs (AMD EPYC), summing to 43 s.", "Its runs, timed or not, include those on the perfect crystal, and the semilocal search for the defect's structures."]}}